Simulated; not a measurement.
{"series": "The Σ19 (116)[1-10] symmetric tilt boundary in bcc crystals", "what_changes": "the crystal", "about": "These values are gathered from the members' own records, and the series may have further members that aren't given here. A pair of members is compared in the methods that have both. The methods disagree on it if two put it in opposite orders, each by more than any stated margin, and it's otherwise too close to tell if one is within that margin. Signs are counted likewise. A percentage is null where the mean size is within the margin. Agreement between methods doesn't show that they're right.", "quantities": [{"quantity": "the boundary's energy, in J/m²", "methods_and_checks": [{"for": ["Fe"], "about": "DFT at 0 K in the DFT code, on the lowest form that a search with potentials found, but for any that was set aside. The parted faces keep the boundary's repeat, with no larger reconstruction, and may keep part of the boundary. This sort missed its lab check, of clean boundaries in metals. The median of three of our higher-energy boundaries stood for a polycrystal. The energies were measured hot, and ours are at 0 K. Works of separation are unchecked."}, {"for": ["Mo", "Nb", "Ta", "W"], "about": "DFT at 0 K in the DFT code, on the lowest form that a search with potentials found, but for any that was set aside. r²SCAN relaxed it, and PBEsol and RPBE are single points, scaled to their own bulk volumes. The parted faces keep the boundary's repeat, with no larger reconstruction, and may keep part of the boundary. This sort missed its lab check, of clean boundaries in metals. The median of three of our higher-energy boundaries stood for a polycrystal. The energies were measured hot, and ours are at 0 K. Works of separation are unchecked."}, {"for": ["V"], "about": "DFT at 0 K in the DFT code, on the lowest form that a search with potentials found, but for any that was set aside. The parted faces keep the boundary's repeat, with no larger reconstruction, and may keep part of the boundary. This sort missed its lab check, of clean boundaries in metals. The median of three of our higher-energy boundaries stood for a polycrystal. The energies were measured hot, and ours are at 0 K. Works of separation are unchecked."}], "members": [{"member": "Fe", "note": "r²SCAN gives bulk iron a moment of 2.65 μB, where our other three methods give 2.0 to 2.2, so it's the outlier in magnetism, though it's the main method here.", "r²SCAN": 1.376, "PBEsol": 1.767, "RPBE": 1.447}, {"member": "Mo", "r²SCAN": 2.155, "PBEsol": 2.12, "RPBE": 1.921}, {"member": "Nb", "r²SCAN": 1.129, "PBEsol": 1.235, "RPBE": 1.096}, {"member": "Ta", "r²SCAN": 1.442, "PBEsol": 1.462, "RPBE": 1.345}, {"member": "V"}, {"member": "W", "r²SCAN": 2.741, "PBEsol": 2.633, "RPBE": 2.435}]}, {"quantity": "the work of separation, in J/m²", "methods_and_checks": [{"for": ["Fe"], "about": "DFT at 0 K in the DFT code, on the lowest form that a search with potentials found, but for any that was set aside. The parted faces keep the boundary's repeat, with no larger reconstruction, and may keep part of the boundary. This sort missed its lab check, of clean boundaries in metals. The median of three of our higher-energy boundaries stood for a polycrystal. The energies were measured hot, and ours are at 0 K. Works of separation are unchecked."}, {"for": ["Mo", "Nb", "Ta", "W"], "about": "DFT at 0 K in the DFT code, on the lowest form that a search with potentials found, but for any that was set aside. r²SCAN relaxed it, and PBEsol and RPBE are single points, scaled to their own bulk volumes. The parted faces keep the boundary's repeat, with no larger reconstruction, and may keep part of the boundary. This sort missed its lab check, of clean boundaries in metals. The median of three of our higher-energy boundaries stood for a polycrystal. The energies were measured hot, and ours are at 0 K. Works of separation are unchecked."}, {"for": ["V"], "about": "DFT at 0 K in the DFT code, on the lowest form that a search with potentials found, but for any that was set aside. The parted faces keep the boundary's repeat, with no larger reconstruction, and may keep part of the boundary. This sort missed its lab check, of clean boundaries in metals. The median of three of our higher-energy boundaries stood for a polycrystal. The energies were measured hot, and ours are at 0 K. Works of separation are unchecked."}], "members": [{"member": "Fe", "note": "r²SCAN gives bulk iron a moment of 2.65 μB, where our other three methods give 2.0 to 2.2, so it's the outlier in magnetism, though it's the main method here.", "r²SCAN": 3.66, "PBEsol": 4.6, "RPBE": 3.13}, {"member": "Mo", "r²SCAN": 4.65, "PBEsol": 4.93, "RPBE": 4.0}, {"member": "Nb", "r²SCAN": 3.98, "PBEsol": 4.2, "RPBE": 3.39}, {"member": "Ta", "r²SCAN": 4.33, "PBEsol": 4.47, "RPBE": 3.68}, {"member": "V"}, {"member": "W", "r²SCAN": 5.56, "PBEsol": 5.76, "RPBE": 4.85}]}, {"quantity": "the excess volume, in Å³/Å²", "methods_and_checks": [{"for": ["Fe"], "about": "DFT at 0 K in the DFT code, on the lowest form that a search with potentials found, but for any that was set aside. The parted faces keep the boundary's repeat, with no larger reconstruction, and may keep part of the boundary. This sort missed its lab check, of clean boundaries in metals. The median of three of our higher-energy boundaries stood for a polycrystal. The energies were measured hot, and ours are at 0 K. Works of separation are unchecked."}, {"for": ["Mo", "Nb", "Ta", "W"], "about": "DFT at 0 K in the DFT code, on the lowest form that a search with potentials found, but for any that was set aside. r²SCAN relaxed it, and PBEsol and RPBE are single points, scaled to their own bulk volumes. The parted faces keep the boundary's repeat, with no larger reconstruction, and may keep part of the boundary. This sort missed its lab check, of clean boundaries in metals. The median of three of our higher-energy boundaries stood for a polycrystal. The energies were measured hot, and ours are at 0 K. Works of separation are unchecked."}, {"for": ["V"], "about": "DFT at 0 K in the DFT code, on the lowest form that a search with potentials found, but for any that was set aside. The parted faces keep the boundary's repeat, with no larger reconstruction, and may keep part of the boundary. This sort missed its lab check, of clean boundaries in metals. The median of three of our higher-energy boundaries stood for a polycrystal. The energies were measured hot, and ours are at 0 K. Works of separation are unchecked."}], "members": [{"member": "Fe", "note": "r²SCAN gives bulk iron a moment of 2.65 μB, where our other three methods give 2.0 to 2.2, so it's the outlier in magnetism, though it's the main method here.", "r²SCAN": 0.24}, {"member": "Mo", "r²SCAN": 0.3}, {"member": "Nb", "r²SCAN": 0.09}, {"member": "Ta", "r²SCAN": 0.07}, {"member": "V"}, {"member": "W", "r²SCAN": 0.34}]}]}